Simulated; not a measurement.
{"material": "amorphous C₅₆Si₂₆H₁₈ at 2.434 g/cm³", "nominal_atomic_percent": {"C": 56.0, "H": 18.0, "Si": 26.0}, "how_its_cells_were_made": "Learned potentials (NEPs) cooled 6 melts of about 112 atoms (starting temperature 3900 to 4000 K) at 8.5 to 35 K/ps, at the stated density. Of several coolings of each, the amorphous one of lowest energy was annealed by the learned potential PET-MAD. The amorphous ones were 4 from NEP89 and 2 from the NEP fitted to PBEsol. VASP, in r²SCAN+rVV10 without spin, then relaxed each glass's atoms at 0 K. Springs hindered gas molecules from forming while it was hot. The density is an input. So fast a quench leaves far more dangling bonds than a real film has, and the composition may really crystallise or unmix.", "cells": 6, "density": {"method": "It's an input.", "g_per_cm3": 2.43}, "pressure": {"method": "The static pressure at that density, in r²SCAN+rVV10 by our DFT code.", "known_error": "It was within 1.5 GPa of VASP's in 19 films. It depends on the quench, and isn't a prediction of a deposited film's stress.", "gpa": 1.3}, "thermal_conductivity": {"method": "Calculated by the harmonic theory of Allen and Feldman, in r²SCAN+rVV10 without spin, by our plane-wave PAW DFT code. That relaxed each cell's atoms again at its volume, to 0.003 eV/Å, and found its force constants by perturbation theory, at 500 eV and the k-point (¼, ¼, ¼). They were interpolated to 4×4×4 wavevectors. The long-ranged forces of the Born charges are left out in every cell, and the levels there are smeared by 0.05 eV. A mode's diffusivity sums its couplings to the others by the heat flux, and we gave that sum's delta function a Gaussian's standard deviation of 2 to 2.1 meV, which is four spacings of the lower half of the modes. The modes have Bose–Einstein statistics, and the structure is frozen at every temperature. Anharmonicity, the long free paths of sound waves, any electrons' heat and a film's interfaces are left out.", "known_error": "It failed its check, and can read far too low. For 17 films of silicon nitride, silicon and carbon at room temperature, it gave a median 0.7 of the measured value, and 0.4 to 1.0 for eight in ten. It told them apart no better than one constant does. Hydrogenated silicon came out at a third of the measured value, and a bulk diamond-like carbon at under a tenth. Three carbon films read 0.8 to 1.5 at room temperature, and 0.4 to 0.9 at 100 K.", "numerical_tests": "In tests on ten networks' cells, more k-points moved the value at 300 K by 1% or less, and the Born charges' forces by up to 3%. Twice the atoms raised silicon's by 11%. VASP's force constants, with our own sum, agreed within about 1% in one cell.", "cautions": ["Some of these results are doubtful; see the notes after them."], "at_300_k_w_per_m_k": 1.0, "its_standard_error_over_the_cells": 0.01, "by_cell_at_300_k_w_per_m_k": {"1": 1.01, "2": 1.04, "3": 0.994, "4": 1.01, "5": 0.978, "6": 0.972}, "thermal_diffusivity_at_300_k_mm2_per_s": 0.511, "by_temperature_w_per_m_k": {"100 K": 0.404, "150 K": 0.632, "200 K": 0.798, "250 K": 0.917, "300 K": 1.0, "400 K": 1.11, "500 K": 1.17, "600 K": 1.21}, "notes_on_the_results": {"cautions": ["In every cell, halving or doubling the Gaussian changes the value at 100 K by 16 to 21%.", "Cell 4: Its response to a field was very uneven, or off by over 10% by the program's estimate, so it was run again without the field."]}}, "minimum_thermal_conductivity": {"method": "Cahill and Pohl's formula, for comparison, with the speeds of sound from Voigt's averages of VASP's r²SCAN+rVV10 elastic constants. For those a learned potential proposed how the ions follow a strain.", "known_error": "For 17 films, the value at 300 K was a median 0.75 of the measured one, and 0.55 to 1.5 for eight in ten. It told them apart no better than one constant does.", "longitudinal_and_transverse_speeds_km_per_s": [9.9, 5.85], "at_300_k_w_per_m_k": 1.7, "at_high_temperature_w_per_m_k": 2.6}, "thermodynamics": {"method": "Our harmonic sums over the same r²SCAN+rVV10 modes of our DFT code, at constant volume.", "known_error": "They weren't checked against measurements. They leave out anharmonicity, expansion, the glass transition and the configurational entropy.", "heat_capacity_j_per_g_k": {"100 K": 0.176, "150 K": 0.345, "200 K": 0.512, "250 K": 0.667, "300 K": 0.805, "400 K": 1.02, "500 K": 1.18, "600 K": 1.29}, "vibrational_entropy_at_300_k_j_per_k_and_mole_of_atoms": 8.07, "zero_point_energy_mev_per_atom": 154.0}, "vibrations": {"method": "Our sums over the same harmonic r²SCAN+rVV10 modes and Allen–Feldman diffusivities of our DFT code, with the cells pooled. A participation ratio is 1 where all atoms share a mode's energy equally.", "known_error": "They weren't checked against measurements. In four cells of various glasses, VASP's wavenumbers agreed within about 5 cm⁻¹ (root mean square). So small a cell describes the lowest band poorly, and overstates a localised mode's participation ratio.", "columns": ["per cent of the modes", "their mean diffusivity in mm²/s", "per cent of the conductivity at 300 K", "their mean participation ratio at Γ"], "by_wavenumber_per_cm": {"0 to 200": [5.7, 1.31, 31.0, 0.31], "200 to 400": [19.2, 0.649, 44.8, 0.35], "400 to 600": [17.3, 0.366, 17.7, 0.35], "600 to 800": [17.3, 0.157, 5.0, 0.25], "800 to 1000": [14.9, 0.074, 1.3, 0.14], "1000 to 1200": [9.2, 0.041, 0.2, 0.1], "1200 to 1400": [6.5, 0.021, 0.0, 0.06], "1400 to 1600": [3.4, 0.014, 0.0, 0.04], "1600 to 1800": [0.4, 0.002, 0.0, 0.03], "2000 to 2200": [0.1, 0.003, 0.0, 0.01], "2200 to 2400": [0.2, 0.0, 0.0, 0.01], "2800 to 3000": [1.8, 0.001, 0.0, 0.01], "3000 to 3200": [3.2, 0.001, 0.0, 0.01], "3200 to 3400": [0.3, 0.0, 0.0, 0.01]}}, "run_times": ["r²SCAN+rVV10 relaxation, perturbation theory and Allen–Feldman sums in our DFT code, 6 runs (111 to 112 atoms): 456 to 518 s each on 16 vCPUs (AMD EPYC).", "r²SCAN+rVV10 relaxation, perturbation theory with a field and Allen–Feldman sums in our DFT code (112 atoms): 772 s on 16 vCPUs (AMD EPYC)."]}